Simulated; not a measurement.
{"formula": "Ag2Nb(S2)(P2S6)", "space_group": "Pnma", "property": "the gap and the moments in HISS, a hybrid with two range separations", "method": {"name": "a middle-range hybrid, starting from the crystal as relaxed in r²SCAN", "program": "dft", "run_in": "HISS", "in_general": "HISS has exact exchange only at middle range (Lucero et al., 2012). Spin–orbit coupling and zero-point motion are left out. Allowing for those, in our tests it usually beat HSE06 in main-group semiconductors above 1.5 eV (tetrahedral ones mostly within 0.3), copper and silver halides, and wide-gap ionic crystals, though there it stays too narrow. Narrower gaps were too wide, and transition-metal oxides' by up to 3 eV. The DFT code gives the levels and the moments, and our own scripts find the band edges among them.", "caveats": ["The authors of HISS fitted its three parameters partly to the band gaps of a small set of solids, and this crystal may have been among them."]}, "notes": ["The DFT code calculated the crystal as relaxed in r²SCAN, with no atom moved, in HISS, which has exact exchange only at middle range, on PBE: at most 36%, where two electrons are 0.8 Å apart, and none where they meet or are far apart."], "values": {"band_gap_by_HISS_in_eV": 3.07, "excess_of_the_least_direct_gap_over_the_band_gap_by_HISS_in_eV": 0.05}, "structure": {"cell": {"a": 12.395, "b": 26.633, "c": 6.813}, "sites": [["Ag", "8d", 0.0819, 0.0552, -0.0039], ["Ag", "8d", 0.1559, 0.0395, 0.5436], ["Nb", "8d", 0.1385, 0.696, 0.9753], ["P", "8d", 0.1128, 0.6064, 0.3172], ["P", "8d", 0.1646, 0.6073, 0.6352], ["S", "4c", 0.0268, 0.25, 0.049], ["S", "4c", 0.1963, 0.25, 0.5051], ["S", "4c", 0.2911, 0.25, 0.7453], ["S", "4c", 0.4335, 0.25, 0.2084], ["S", "8d", 0.0136, 0.6644, 0.2591], ["S", "8d", 0.0284, 0.6215, 0.7892], ["S", "8d", 0.0373, 0.538, 0.2902], ["S", "8d", 0.2469, 0.541, 0.6813], ["S", "8d", 0.2373, 0.166, 0.1872], ["S", "8d", 0.2475, 0.6206, 0.1576]], "relaxed_in": "r²SCAN", "starting_structure": "a measured one from the Crystallography Open Database"}, "notes_on_the_results": {"notes": ["Band gap (HISS): 3.07 eV, indirect, from Γ to a point near k = (0, 0, 0.17). At their nearest, the two edges' k-points lie 0.15 Å⁻¹ apart. The least direct gap is 3.12 eV, at Γ. r²SCAN's own gap is 1.91 eV, and its least direct gap is 1.94 eV. Here k is in the reciprocal axes of the conventional cell."]}, "run_times": {"this_calculation": ["HISS single point with band energies (104 atoms, 4 k-points, bands at 1 k-point): 74 min on 32 vCPUs (Intel Xeon)."]}}